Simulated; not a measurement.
{"formula": "Rb3Pb2Br5Cl2", "space_group": "I4/mmm", "property": "refractive index and optical absorption", "method": {"name": "r²SCAN with spin–orbit coupling, by independent particles, with the shift that would give HSE06's gap without the coupling, and without excitons, local fields or phonons", "program": "dft", "known_error": "In our tests it missed 15 measured gaps of compounds of Tl, Pb or Bi by 0.4 eV on average, mostly too low, and eight refractive indices were 4% too high."}, "notes": ["Each transition is smeared by 0.1 eV, which limits how well an onset is placed.", "If this is a halide perovskite, its gap with the coupling is far too narrow: in our tests by 0.5 eV with germanium, and in static cubic cells by 1.1 to 2.1 with tin and 1.5 with lead.", "The remaining notes are on the crystal's structure and ground state.", "Without spin–orbit coupling, the gap in r²SCAN+rVV10 of a halide of Tl or Pb is typically about 10% too narrow.", "With spin–orbit coupling a gap in r²SCAN+rVV10 is usually too narrow, so it needn't be nearer the real one than the gap without."], "caution": "Some of these results are doubtful; see the notes after them.", "structure": {"cell": {"a": 5.866, "c": 27.849}, "sites": [["Rb", "2a", 0, 0, 0], ["Rb", "4e", 0, 0, 0.1801], ["Pb", "4e", 0, 0, 0.3919], ["Br", "2b", 0, 0, 0.5], ["Br", "8g", 0, 0.5, 0.1013], ["Cl", "4e", 0, 0, 0.293]], "relaxed_in": "r²SCAN+rVV10", "starting_structure": "a calculated one from the Alexandria database"}, "values": {"refractive_index_at_long_wavelengths": 1.98, "electronic_permittivity": 3.93, "refractive_index_at_589_nm": 2.15, "refractive_index_at_589_nm_by_polarisation": {"across c": 2.23, "along c": 2.0}, "birefringence_at_long_wavelengths": 0.142, "birefringence_at_589_nm": 0.221, "abbe_number": null, "onset_of_direct_absorption_at_1_per_μm_eV": 1.66, "onset_above_band_gap_eV": 0.0, "onset_of_direct_absorption_at_10_per_μm_eV": 2.98, "direct_absorption_at_589_nm_per_μm": 2.9, "efficiency_of_an_ideal_solar_cell_0.5_μm_thick_by_direct_absorption_percent": 28.5}, "ground_state": {"method": "r²SCAN+rVV10", "program": "dft", "energy_above_hull_meV_per_atom": 87, "magnetic_order": "none"}, "notes_on_the_results": {"notes": ["Every transition is moved up by 0.26 eV, which without the coupling would make the least direct gap 2.64 eV, as in HSE06. The coupling narrows r²SCAN's least direct gap by 0.97 eV, to 1.40 eV, which the shift makes 1.66 eV. It narrows r²SCAN's band gap by 0.97 eV, and the same change turns the 2.64 eV in HSE06 into 1.66 eV.", "Some polarisation reaches 1 per μm at 1.66 eV, and at 2.29 eV all of them do, a spread of 0.63 eV. By axis, it is first reached at 1.66 eV across c and 2.29 eV along c.", "Up to 9 eV, the mean ε₂, smoothed by 0.1 eV, has peaks of 2.4 at 3.3 eV, 3.2 at 4.1 eV, 3.2 at 4.7 eV and 2.9 at 8.6 eV.", "Light of 589 nm lies above the direct gap, so the index there is the real part of a complex one, which we haven't tested and which can change fast with the wavelength. The mean index rises by 0.0659 from 656 to 486 nm, for an Abbe number of 17.5, which doesn't count, since the crystal absorbs at or near those wavelengths.", "Sunlight (AM1.5G) offers 23.7 mA/cm² above the band gap of 1.66 eV, of which a film 500 nm thick on a mirror, with no reflection at its front, absorbs 22.7. With only the radiative loss of a perfect absorber with that gap, a film's efficiency would be 28.5%.", "Without the coupling, by the same functional and shift, absorption would reach 1 per μm at 2.64 eV, which is at its band gap of 2.64 eV; the spread between polarisations would be 0.85 eV; the index at 589 nm would be 2.04; a film's efficiency would be 9.9%."]}, "run_times": {"this_property": ["r²SCAN single point, 2 runs (12 atoms): 12 s (25 k-points) and 25 s (100 k-points) on 4 vCPUs (Intel Xeon).", "r²SCAN single point with band energies, 2 runs (12 atoms, 25 k-points): 17 s (bands at 8 k-points) and 28 s (bands at 26 k-points) on 4 vCPUs (Intel Xeon).", "HSE06 single point with band energies (12 atoms, 25 k-points, bands at 2 k-points): 26 s on 16 vCPUs (Intel Xeon).", "r²SCAN+SOC single point with band energies (12 atoms, 25 k-points, with a search for the band edges over many further k-points): 18 s on 16 vCPUs (Intel Xeon).", "r²SCAN+SOC single point with independent-particle optics (12 atoms, 49 k-points, 3,136-point k-mesh for the optics, 264 bands): 14 min on 16 vCPUs (Intel Xeon).", "r²SCAN single point with independent-particle optics (12 atoms, 49 k-points, 3,136-point k-mesh for the optics, 132 bands): 1.8 min on 16 vCPUs (Intel Xeon).", "r²SCAN single point with independent-particle optics (12 atoms, 49 k-points, 132 bands, k·p interpolation between the k-points): 1.7 min on 4 vCPUs (Intel Xeon).", "Together these used 4.6 vCPU-hours."]}}